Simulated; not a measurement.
{"formula": "TlIn2UCl8", "space_group": "P2/m", "property": "magnetic ordering temperature, exchange couplings and magnons", "method": {"name": "r²SCAN+rVV10 fit to collinear orders' energies, with a classical Monte Carlo", "program": "The DFT code and UppASD 6.0.2", "known_error": "Our tests had too few crystals with such spins to give its error."}, "notes": ["These values belong to the calculated collinear order, which may well not be the real one, and another order would have others.", "The couplings are from the energies of collinear orders, with the relaxed crystal held. 14 runs were made, in cells of up to 24 atoms. The k-meshes have 24 to 30 points.", "The Curie–Weiss temperature is much rougher than an ordering temperature, and can have the wrong sign where couplings compete.", "With the same couplings, quantum spins S would have mean-field and Curie–Weiss temperatures (S + 1)/S times as large as these classical ones.", "The remaining notes are on the crystal's structure and ground state.", "A partly filled 5f shell has several states in r²SCAN, and a calculation can end in one that is up to 0.1 eV per atom above the lowest, with another gap and another ranking of the magnetic orders. In our tests against measurement, r²SCAN bound uranium's fluorides and chlorides too strongly, by 0.06 to 0.24 eV per atom, and most at its highest valences.", "The ground state's moments on uranium are the spins alone, without the orbital moments that spin–orbit coupling brings. The real moments on uranium, and their order, may be quite different, or they may vanish.", "r²SCAN puts the filled 5f levels of uranium too high and the empty ones too low, so the real gap may be much wider than r²SCAN's, as it was by 1.5 to 2 eV in our tests of three dioxides.", "r²SCAN+rVV10 can choose the wrong magnetic order, or give one to a crystal that really has none."], "caution": "Some of these results are doubtful; see the notes after them.", "structure": {"cell": {"a": 5.811, "b": 9.322, "c": 7.331, "beta": 106.23}, "sites": [["Tl", "1a", 0, 0, 0], ["In", "2l", 0.5, 0.2251, 0.5], ["U", "1b", 0, 0.5, 0], ["Cl", "2m", 0.541, 0, 0.2591], ["Cl", "2n", 0.4253, 0.5, 0.205], ["Cl", "4o", 0.0585, 0.2996, 0.7771]], "relaxed_in": "r²SCAN+rVV10", "starting_structure": "a calculated one from the Alexandria database"}, "values": {"curie_temperature_K": null}, "ground_state": {"method": "r²SCAN+rVV10", "program": "dft", "energy_above_hull_meV_per_atom": 149, "magnetic_order": "ferromagnetic", "kind_of_order_is_decided_in_this_method": false}, "notes_on_the_results": {"notes": ["Because of the f moments of U, none of the figures below is given as a value.", "They are fitted to E = −Σ J e·e over pairs of unit vectors, so a positive J favours parallel spins. There are 4 couplings, out to 9.3 Å, which take in those of longer bonds. Of the couplings, 1 is too small to tell from none, and taken as none. The fit misses the energies by 0.03 meV per spin, where those energies span 1.8 meV per spin. So large a misfit could hide weak couplings that matter, so the results are rough. The spins are U 1.0 μB, by the orders' net moments. Spin–orbit coupling is left out, and the functional describes the f moments of U badly, so what follows may be far from the truth. One of the orders lies 1.7 meV per spin below the calculated order.", "The chief couplings in meV, each with the first atom's number of such neighbours: U–U +0.06 (2 at 7.33 Å), −0.84 (2 at 7.98 Å), −0.03 (2 at 9.32 Å).", "All of one atom's couplings add up to: U −1.61 meV.", "Cooled in UppASD, the model ends in another collinear order, 1.7 meV per spin below this order. In that state the U–U pairs at 7.98 Å that are parallel in this order have a mean cosine of −1.00, and the U–U pairs at 9.32 Å that are parallel in this order have a mean cosine of −1.00.", "In a classical Monte Carlo (UppASD) the cooled state orders at 2.8 K, against 7.2 K in mean field. That state isn't the collinear order that was calculated. The Curie–Weiss temperature is −6.2 K for these classical spins.", "The remaining notes are on the crystal's structure and ground state.", "The crystal's relaxation moved far from the starting structure.", "The magnetic order is undecided, since the lowest states are too close to rank with confidence."]}, "run_times": {"this_property": ["r²SCAN+rVV10 single point, 14 runs (24 atoms, spin-polarised): from 17 s to 36 s (both of those: 24 k-points) on 16 vCPUs (Intel Xeon), summing to 5.9 min.", "UppASD, classical Heisenberg Monte Carlo temperature scan with the model's ground state (1 spin and 3 couplings per cell, supercells of some thousands of spins): 19 s on 16 vCPUs (AMD EPYC).", "Together these used 1.7 vCPU-hours."]}}